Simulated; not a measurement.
{"formula": "InGaO2", "space_group": "R-3m", "property": "lattice thermal conductivity", "of": {"temperature_K": 600}, "method": {"name": "the phonons' Boltzmann equation with three-phonon, four-phonon and isotope scattering but none by electrons, and wave-like tunnelling between branches, on forces from r²SCAN", "program": "The DFT code, phono3py 4.13 and FourPhonon 1.3, with our own scripts for the force constants", "known_error": "In our test of r²SCAN near 300 K on 7 crystals with such strongly damped phonons, it was typically a factor of 1.4 from the measured value, and mostly too low. None of those was a metal or a magnet, or held hydrogen."}, "notes": ["The crystal is taken as perfectly ordered, and any mixing of its elements on one kind of site, as in a solid solution, would usually lower the conductivity, and greatly if their masses differ widely.", "The conductivity is a mean over directions, for the perfect lattice as it is at 0 K, whether or not that survives to this temperature.", "The force constants were fitted to the forces in 108 randomly displaced supercells, without the long-range forces of Born charges, which need a gap.", "In r²SCAN the crystal has no gap, or one of under 0.1 eV. Heat that electrons carry, which is most of a good metal's, is left out, and so is their scattering of phonons. In our test, InAs, InSb and black phosphorus, whose calculated gaps are under 0.1 eV, came within 13% of their measured conductivities. Cu, TiC and θ-TaN came within 15% of the lattice's part in published calculations that have that scattering, but W was 4 times as high. Al was about 2 to 3.5 times as high as published even without it. TiN, HfN, TaC and NbC, which were checked for their high values, were 4 to 9 times as high as published lattice parts.", "The strongest bonds set the cubic forces' share, which says little of a loosely held atom.", "The carriers' medians are weighted by the heat that each mode carries, and that of the free path needn't be the product of the other two. These medians follow whichever modes still carry the heat, so more scattering can raise them.", "Branches are counted from the lowest at each wavevector.", "The phonons' mesh has 3,969 wavevectors, and a listed mode's share of the heat is that of all its equivalent wavevectors together. The modes nearest Γ also stand for the longer waves that the mesh misses, so their shares, and those of the lowest frequencies, depend on the mesh.", "Tunnelling between branches is in the conductivity, and is left out of the shares of the heat and of the medians.", "The grains' walls are taken to scatter every phonon. The values by axis within one grain have the bulk crystal's tunnelling.", "The heat capacity and the diffusivity too are the vibrations' alone.", "The supercells' electrons are smeared by 0.2 eV, which weakens any anomaly that comes from the Fermi surface.", "Wavevectors q are in the reciprocal axes of the conventional cell."], "caution": "Some of these results are doubtful; see the notes after them.", "structure": {"cell": {"a": 2.988, "c": 19.594}, "sites": [["In", "3a", 0, 0, 0], ["Ga", "3b", 0, 0, 0.5], ["O", "6c", 0, 0, 0.1151]], "relaxed_in": "r²SCAN", "starting_structure": "a calculated one from the Alexandria database"}, "values": {"conductivity_W_per_m_K": 8.2, "conductivity_by_axis_W_per_m_K": {"a": 9.5, "b": 9.5, "c": 5.6}, "isotopically_pure_conductivity_W_per_m_K": 8.2, "conductivity_in_100_nm_grains_W_per_m_K": 6.0, "conductivity_by_axis_within_one_100_nm_grain_W_per_m_K": {"a": 7.3, "b": 7.3, "c": 3.4}, "frequency_below_which_heat_is_carried_in_100_nm_grains_cm-1": {"50%": 111, "90%": 296}, "percent_of_heat_by_the_lowest_three_branches_in_100_nm_grains": 50, "lattice_thermal_diffusivity_mm2_per_s": 2.7, "isochoric_heat_capacity_MJ_per_m3_K": 3.09, "heat_carriers": {"median_free_path_nm": 16, "median_speed_km_per_s": 3.2, "median_lifetime_ps": 4.2, "percent_of_heat_capacity_that_carries_half_the_heat": 1.9}, "frequency_below_which_heat_is_carried_cm-1": {"50%": 90, "90%": 252}, "percent_of_heat_by_frequency_cm-1": {"0 to 50": 32, "50 to 100": 23, "100 to 150": 23, "150 to 200": 8, "200 to 250": 4, "250 to 300": 3, "300 to 350": 1, "350 to 400": 2, "over 400": 4}, "percent_of_heat_by_branch": {"1": 17, "2": 25, "3": 18, "4": 10, "5": 17, "6": 7, "7 to 12": 6}, "modes_that_carry_the_most_heat": [{"branch": 1, "at": "q = (1/21, 0, 0)", "equivalent_wavevectors": 6, "frequency_cm-1": 17, "speed_km_per_s": 2.7, "lifetime_ps": 250, "percent_of_heat": 5.2}, {"branch": 3, "at": "q = (1/21, 0, 0)", "equivalent_wavevectors": 6, "frequency_cm-1": 36, "speed_km_per_s": 5.4, "lifetime_ps": 33, "percent_of_heat": 2.8}, {"branch": 2, "at": "q = (0, 0, 1/3)", "equivalent_wavevectors": 2, "frequency_cm-1": 15, "speed_km_per_s": 2.5, "lifetime_ps": 320, "percent_of_heat": 1.9}, {"branch": 1, "at": "q = (0, 0, 1/3)", "equivalent_wavevectors": 2, "frequency_cm-1": 15, "speed_km_per_s": 2.5, "lifetime_ps": 320, "percent_of_heat": 1.9}, {"branch": 3, "at": "q = (1/21, 0, 1/3)", "equivalent_wavevectors": 6, "frequency_cm-1": 47, "speed_km_per_s": 5.4, "lifetime_ps": 20, "percent_of_heat": 1.4}, {"branch": 1, "at": "q = (0, 1/21, 1/3)", "equivalent_wavevectors": 6, "frequency_cm-1": 26, "speed_km_per_s": 2.9, "lifetime_ps": 66, "percent_of_heat": 1.4}, {"branch": 2, "at": "q = (1/21, 0, 0)", "equivalent_wavevectors": 6, "frequency_cm-1": 21, "speed_km_per_s": 3.3, "lifetime_ps": 44, "percent_of_heat": 1.4}, {"branch": 3, "at": "q = (0, 1/21, 1/3)", "equivalent_wavevectors": 6, "frequency_cm-1": 46, "speed_km_per_s": 5.6, "lifetime_ps": 17, "percent_of_heat": 1.3}], "heat_capacity_weighted_anharmonic_linewidth_percent_of_frequency": 4.0, "cubic_forces_at_classical_thermal_displacements_percent_of_harmonic": 23, "four_phonon_percent_of_heat_carrying_phonons_scattering": 13, "tunnelling_percent_of_conductivity": 3}, "ground_state": {"method": "r²SCAN", "program": "dft", "energy_above_hull_meV_per_atom": 49, "magnetic_order": "none"}, "notes_on_the_results": {"notes": ["The conductivity would be 19% higher without four-phonon scattering, and 3% lower in the relaxation-time approximation.", "Our own correction for the longest sound waves, which phono3py's mesh samples poorly, gives 9% of the conductivity.", "Tunnelling isn't calculated again for the mean values without four-phonon scattering, with one isotope of each element and in grains, but is held at 0.25 W/(m K).", "By the fitted force constants, the lowest optical mode at Γ is 65 cm⁻¹, moving the atoms mostly perpendicular to c, with 47% of its kinetic energy on In, 39% on Ga and 14% on O; and the lowest mode of the waves that double the cell, at q = (0, 0, 3/2), is 45 cm⁻¹, moving the atoms mostly perpendicular to c, with 100% of its kinetic energy on In.", "At 600 K its phonons are strongly damped. Heat then also shifts their frequencies, which is left out, and can change the value by a third or more.", "A separate calculation of its harmonic spectrum, by frozen waves, found no imaginary mode at its own wavevectors.", "The remaining notes are on the crystal's structure and ground state.", "The ground state's bands, in r²SCAN, touch or overlap only slightly, and that functional can close a real gap."]}, "run_times": {"this_property": ["Drawing of randomly displaced supercells: 1 s on 4 vCPUs (AMD EPYC).", "r²SCAN single point, 100 runs: from 7 s (20 atoms, 72 k-points) to 37 s (32 atoms, 120 k-points) on 16 vCPUs (AMD EPYC), summing to 24 min.", "r²SCAN single point, 12 runs (16 atoms): from 19 s to 31 s (both of those: 80 k-points) on 4 vCPUs (AMD EPYC), summing to 5.1 min.", "phono3py and FourPhonon, phonon Boltzmann transport with three-phonon scattering and randomly sampled four-phonon processes, after a fit of force constants to given forces (4 atoms, 3,969 three-phonon q-points): 4.1 min on 16 vCPUs (Intel Xeon).", "Together these used 7.7 vCPU-hours."]}}